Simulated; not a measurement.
{"reaction": "[NbOF₃(OH)(H₂O)]⁻ + HF ⇌ [NbOF₄(H₂O)]⁻ + H₂O", "what": "Exchange of hydroxide, oxide or water for HF, to give Nb(V) with 4 × fluoride, at a net charge of −1", "ligand": {"name": "fluoride", "as_a_neutral_molecule": "HF", "SMILES_without_its_movable_protons,_and_with_its_donors_numbered": "[F-:1]"}, "about": "An equilibrium in water at 25 °C and infinite dilution, of the sort that decides what wet etches, cleans and polishes dissolve and keep in solution. A complex here has one central atom, and is given in its lowest form found, with whatever number of bound waters that has. Ions and ligands are crossed to fill series, so many of these species would really precipitate, polymerise or react further, or form too slowly to be seen, and none of that is considered.", "series": ["Exchange of hydroxide, oxide or water for HF, to give M(V) with 4 × fluoride, at a net charge of −1", "Exchange of hydroxide, oxide or water for L, with a charge of 0, to give Nb(V) with 4 × L, at a net charge of −1", "Exchange of hydroxide, oxide or water for HF, to give Nb(V) with n × fluoride, at a net charge of −1", "Exchange of hydroxide, oxide or water for HF, to give Nb(V) with 4 × fluoride, at a net charge of q"], "method": {"solvent": "There are two models of the water, both inside a continuum. The fuller one gives each solute 12 explicit outer waters, beyond any that are bound to its centre. The other has no outer waters. The continuum has no hydrogen bonds, and hydrates small or highly charged ions too weakly, so without outer waters a reaction that neutralises charge is often too favourable by many powers of ten.", "structures": "The learned potential OrbMol-v2, with a cheap continuum and corrections from DFT, searched the number of bound waters, the donors, the protons' places, the shape and the conformation. The lowest forms were then relaxed in B3LYP-D4 by PySCF, in C-PCM water with SMD's radii, with def2-SVP on H to F, def2-TZVP on heavier atoms (less the main groups' f functions), and diffuse functions on N, chalcogens and halogens. They were ranked by their free energy in ωB97M-V, the main method, less 8 kJ/mol for each bound water, which is our estimate of its gain from outer waters. The lowest was given outer waters, as were any close second and any likely form with one or two more bound waters, which may last only among outer ones. The lowest of those was then taken, by that method and the potential's vibrations, or by DFT's own where those were in doubt. It's used in every method. The model with no outer waters uses the form from which that cluster was begun, which needn't be its own lowest. Except under its clusters, a species is described below as it is with no outer waters.", "outer_waters": "The learned potential searched about 250 arrangements of the outer waters on that form, and B3LYP-D4 relaxed the whole of the likeliest cluster in which the solute keeps its protons and ligands. Its vibrations are from one-sided differences of DFT's forces, less the potential's estimate of their anharmonic error. A solute X has the chemical potential of X(H₂O)₁₂, less that of (H₂O)₁₂ at a twelfth of the liquid's concentration. One minimum so stands for the liquid's many arrangements. Bound waters may come off as it relaxes, which leaves more than 12 outer ones, and those further ones are subtracted at water's own chemical potential. The solute's conformation isn't searched again among the waters, so it may keep an inner hydrogen bond that they would really open. A free ligand, or an ion with only water's ligands, usually has the mean of two or three independent searches. Any CCSD(T) value with outer waters is ωB97M-V's, plus what CCSD(T) changes in the reaction without them, in which each proton is for this counted as H₃O⁺ less H₂O. There is none if a species has another form among the waters.", "free_energies": "All methods share the terms for nuclear motion: a rigid rotor with B3LYP-D4's unscaled harmonic vibrations, from differences of its forces, with Grimme's free-rotor entropy for modes under about 100 cm⁻¹. Small imaginary wavenumbers, which waters' nearly free turns often give, count as real. The terms include the spin's multiplicity and the symmetry number, which for a complex and its clusters is that of its donors on the nearest ideal polyhedron, halved if it's chiral and its ligand isn't. A linear complex has the whole molecule's, if that is larger. Other forms, conformers and orbital degeneracy aren't counted. Solutes are at 1 mol/L, and water is the pure liquid.", "stand_ins": "So it searched again, with a closed-shell element standing in for the centre, for the forms and outer waters of [NbOF₃(OH)(H₂O)]⁻, and for the forms and outer waters of [NbOF₄(H₂O)]⁻. DFT relaxed both results with the real element, and the second was taken if it was clearly lower or a new form.", "energies": "Final energies are single points by PySCF, in the def2-TZVPD basis with density fitting, in SMD's continuum of water at 25 °C, with SMD18's radii for Br and I and at least 2 Å for each metal. Elements past Kr have def2's scalar-relativistic core potentials, and there is no other relativity, no spin–orbit coupling and no counterpoise correction. The second continuum is C-PCM, with 1.2 times the van der Waals radii (1.32 Å for H, and at least 2.4 Å for metals) and no surface tensions. The values in a vacuum are on the same structures. There most ions with two or more negative charges don't bind their last electrons, which only the basis holds in. CCSD(T) is a composite estimate of its basis limit in a vacuum, with ωB97M-V's solvation energy added: Hartree–Fock in quadruple zeta, MP2's correlation extrapolated from triple and quadruple zeta (both by PySCF), and Psi4's DLPNO-CCSD(T) less its local MP2 in triple zeta, with its normal cut-offs, but for a tight one on pairs and looser ones on triples. The bases are jun-cc-pV(n+d)Z for H, B to F and Al to Cl, cc-pwCVnZ for the d block, and aug-cc-pwCVnZ less its highest diffuse shell for the heavier p block, with core potentials from Cu on. The d block's outer cores and the heavier p block's d shells are correlated, and other cores are frozen. On 14 small reactions of ours, the local approximation was 0.014 eV (0.6% of their mean size) from canonical CCSD(T) on average, and at most 0.04 eV (3%), and bound every complex a little too weakly. The local approximation can err more for a metal's oxo ions than for other species. On seven such reactions it was within 0.04 eV of canonical CCSD(T) for four, and off by 1.0, 2.2 and 2.3 powers of ten for the rest, the last being for HMnO₄'s pKa with no outer waters, which it puts at −2.0 against the canonical −4.3 (about 50% off).", "water": "With outer waters, a water molecule's chemical potential is the step from (H₂O)₁₂ to (H₂O)₁₃, by the means of about 16 searches of each. Without them, it's that of one molecule in the continuum, at 55.34 mol/L.", "properties": "Charges, spins and Wiberg's bond orders are of ωB97M-V's orbitals in SMD, in intrinsic atomic orbitals that are built on the free atoms' Hartree–Fock orbitals. The frontier levels are that calculation's too, where the lowest empty one is often a diffuse state, and the dipole is about the centre of mass.", "tests": "Of 464 species that were searched again with twice the starts, 13 came out over 14 kJ/mol lower with outer waters, which is 2.5 powers of ten in a constant, and 13 as much higher. The largest fall was 25 kJ/mol. Of 925 searches of outer waters on ions that had several, 1 ended over 25 kJ/mol above their middle one, or the lower of two. Such a stray is left out, but wouldn't be noticed in a complex with a ligand, which nearly always has only one. In 189 reactions with no outer waters, ωB97M-V/def2-QZVPPD was 2.9 kJ/mol from the main method on average (4.2% of their free energies' mean size). In 189 reactions with no outer waters, ωB97M-V by Psi4 was 0.9 kJ/mol from the main method on average (1.3% of their free energies' mean size).", "runs": "The runs below include those on rival forms, whose warnings needn't apply to the forms that are used."}, "results": [{"model": "with 12 outer waters", "equation": "[NbOF₃(OH)(H₂O)]⁻ + HF ⇌ [NbOF₄(H₂O)]⁻ + H₂O", "known_error": "We found too few measured constants of this sort to check it. As a rough guide, this is the check of our binding constants. Against 553 binding constants that were measured, or follow from measured constants, ωB97M-V's values with 12 outer waters were 2.5 powers of ten off on average (50% of their mean size), with a mean error of +1.8.", "scatter": "Independent searches of one solute's outer waters scatter by about 6 kJ/mol, which here is a standard deviation of about 1.5 in the value.", "log₁₀ K of exchange": {"ωB97M-V": 6.6, "PBE0-D3(BJ)": 5.7, "r²SCAN-D4": 5.3, "CCSD(T)": 6.2}, "agreement": "The 4 methods agree in sign, and span 1.3, or 20% of ωB97M-V's value. They share the structures and the model of the water, whose errors aren't in that spread."}, {"model": "with no outer waters", "equation": "[NbOF₃(OH)(H₂O)]⁻ + HF ⇌ [NbOF₄(H₂O)]⁻ + H₂O", "known_error": "We found too few measured constants of this sort to check it. As a rough guide, this is the check of our binding constants. Against 553 binding constants that were measured, or follow from measured constants, ωB97M-V's values with no outer waters were 9.3 powers of ten off on average (185% of their mean size), with a mean error of +9.3.", "log₁₀ K of exchange": {"ωB97M-V": 8.7, "PBE0-D3(BJ)": 8.4, "r²SCAN-D4": 9.0, "LC-ωPBE-D3(BJ)": 9.2, "CCSD(T)": 8.4}, "agreement": "The 5 methods agree in sign, and span 0.8, or 9% of ωB97M-V's value. They share the structures and the model of the water, whose errors aren't in that spread.", "in_another_continuum": {"ωB97M-V in C-PCM": 8.6}}], "free_energy's_parts_kJ_per_mol": {"ωB97M-V energy in a vacuum": -74.8, "ωB97M-V SMD solvation": 11.3, "B3LYP-D4 nuclear motion, with spin and symmetry": 13.8, "total with no outer waters": -49.8, "ωB97M-V change to the model with outer waters": 12.3, "total with 12 outer waters": -37.4}, "species": [{"species": "[NbOF₃(OH)(H₂O)]⁻", "spin": "singlet", "coordination_number": 6, "shape": "distorted octahedral", "opposite_each_other": ["F and F", "F and OH", "H₂O and O"], "bonds_to_the_centre": [{"donor": "F", "B3LYP-D4_lengths_Å": [1.965, 1.967, 1.977], "ωB97M-V_bond_orders": [0.59, 0.59, 0.57]}, {"donor": "O", "B3LYP-D4_lengths_Å": [1.739], "ωB97M-V_bond_orders": [1.77]}, {"donor": "OH", "B3LYP-D4_lengths_Å": [1.962], "ωB97M-V_bond_orders": [0.8]}, {"donor": "H₂O", "B3LYP-D4_lengths_Å": [2.488], "ωB97M-V_bond_orders": [0.15]}], "ωB97M-V_charges_e": {"Nb": 1.92, "F, on average": -0.61, "O": -0.74, "OH": -0.46, "H₂O": 0.1}, "most_positive_proton": {"on": "O", "ωB97M-V_charge_e": 0.428, "B3LYP-D4_bond_length_Å": 0.971}, "ωB97M-V_levels_eV": {"highest filled": -11.022, "lowest empty": 0.79}, "ωB97M-V_dipole_D": 9.08, "ωB97M-V_SMD_solvation_energy_kJ_per_mol": -298.1, "CCSD_T1_diagnostic": 0.0203, "B3LYP-D4_zero_point_energy_kJ_per_mol": 118.8, "symmetry_number": 1, "searched": {"relaxations by the learned potential": 528, "constitutions ranked by DFT": 17, "forms that DFT began to relax": 16}, "other_forms": [{"form": "[NbOF₃(OH)]⁻", "spin": "singlet", "shape": "square pyramidal", "donors": {"F": 3, "O": 1, "OH": 1}, "free_energy_above_it_with_no_outer_waters_kJ_per_mol": {"ωB97M-V": 7.2, "PBE0-D3(BJ)": 1.1, "r²SCAN-D4": 8.6, "LC-ωPBE-D3(BJ)": 2.4}}], "its_clusters_with_outer_waters": [{"hydrogen_bonds_given_to_the_outer_waters": 3, "hydrogen_bonds_taken_from_them": 7, "ωB97M-V_charge_on_them_e": -0.12, "B3LYP-D4_bonds_to_the_centre_Å": {"F": [1.953, 1.961, 1.996], "O": [1.753], "OH": [1.965], "H₂O": [2.38]}, "ωB97M-V_chemical_potential_less_that_with_no_outer_waters_kJ_per_mol": 8.3}]}, {"species": "HF", "spin": "singlet", "most_positive_proton": {"on": "F", "ωB97M-V_charge_e": 0.511, "B3LYP-D4_bond_length_Å": 0.936}, "ωB97M-V_most_negative_donor's_charge_e": -0.51, "ωB97M-V_levels_eV": {"highest filled": -14.327, "lowest empty": 2.126}, "ωB97M-V_dipole_D": 2.17, "ωB97M-V_SMD_solvation_energy_kJ_per_mol": -17.9, "CCSD_T1_diagnostic": 0.01, "B3LYP-D4_zero_point_energy_kJ_per_mol": 23.4, "symmetry_number": 1, "searched": {"relaxations by the learned potential": 88, "constitutions ranked by DFT": 1, "forms that DFT began to relax": 1}, "its_clusters_with_outer_waters": [{"hydrogen_bonds_given_to_the_outer_waters": 1, "hydrogen_bonds_taken_from_them": 2, "ωB97M-V_charge_on_them_e": 0.17, "ωB97M-V_chemical_potential_less_that_with_no_outer_waters_kJ_per_mol": -12.1}, {"hydrogen_bonds_given_to_the_outer_waters": 1, "hydrogen_bonds_taken_from_them": 1, "ωB97M-V_charge_on_them_e": 0.16, "ωB97M-V_chemical_potential_less_that_with_no_outer_waters_kJ_per_mol": -9.1}, {"hydrogen_bonds_given_to_the_outer_waters": 1, "hydrogen_bonds_taken_from_them": 2, "ωB97M-V_charge_on_them_e": 0.17, "ωB97M-V_chemical_potential_less_that_with_no_outer_waters_kJ_per_mol": -8.6}]}, {"species": "[NbOF₄(H₂O)]⁻", "spin": "singlet", "coordination_number": 6, "shape": "distorted octahedral", "opposite_each_other": ["F and F", "F and F", "H₂O and O"], "bonds_to_the_centre": [{"donor": "F", "B3LYP-D4_lengths_Å": [1.95, 1.951, 1.952, 1.954], "ωB97M-V_bond_orders": [0.62, 0.62, 0.62, 0.61]}, {"donor": "O", "B3LYP-D4_lengths_Å": [1.733], "ωB97M-V_bond_orders": [1.78]}, {"donor": "H₂O", "B3LYP-D4_lengths_Å": [2.464], "ωB97M-V_bond_orders": [0.16]}], "ωB97M-V_charges_e": {"Nb": 1.97, "F, on average": -0.59, "O": -0.72, "H₂O": 0.1}, "most_positive_proton": {"on": "O", "ωB97M-V_charge_e": 0.429, "B3LYP-D4_bond_length_Å": 0.971}, "ωB97M-V_levels_eV": {"highest filled": -11.468, "lowest empty": 0.815}, "ωB97M-V_dipole_D": 7.27, "ωB97M-V_SMD_solvation_energy_kJ_per_mol": -273.9, "CCSD_T1_diagnostic": 0.02, "B3LYP-D4_zero_point_energy_kJ_per_mol": 90.2, "symmetry_number": 4, "searched": {"relaxations by the learned potential": 528, "constitutions ranked by DFT": 18, "forms that DFT began to relax": 15}, "other_forms": [{"form": "[NbOF₄]⁻", "spin": "singlet", "shape": "square pyramidal", "donors": {"F": 4, "O": 1}, "free_energy_above_it_with_no_outer_waters_kJ_per_mol": {"ωB97M-V": 9.7, "PBE0-D3(BJ)": 3.1, "r²SCAN-D4": 9.9, "LC-ωPBE-D3(BJ)": 5.0}}], "B3LYP-D4_harmonic_wavenumbers_cm⁻¹": "54i 107 130 137 180 196 204 234 248 250 257 342 493 495 538 544 574 932 1578 3757 3833", "B3LYP-D4_atoms_Å": "Nb 0.000 0.000 0.000; F -1.406 -0.890 -1.024; F -1.325 1.326 0.540; F 1.302 -0.848 -1.179; F 1.380 1.289 0.493; O 0.050 -1.038 1.386; O -0.049 1.479 -1.970; H -0.813 2.073 -2.046; H 0.031 1.055 -2.839", "its_clusters_with_outer_waters": [{"hydrogen_bonds_given_to_the_outer_waters": 2, "hydrogen_bonds_taken_from_them": 5, "ωB97M-V_charge_on_them_e": -0.05, "B3LYP-D4_bonds_to_the_centre_Å": {"F": [1.935, 1.953, 1.959, 1.987], "O": [1.739], "H₂O": [2.341]}, "ωB97M-V_chemical_potential_less_that_with_no_outer_waters_kJ_per_mol": 1.7}], "the_first_cluster's_B3LYP-D4_atoms_Å": "Nb 0.000 0.000 0.000; F -1.819 -0.646 0.142; F -0.469 1.498 1.162; F 0.254 -1.224 -1.545; F 1.533 1.037 -0.642; O 0.809 -1.017 1.156; O -1.004 1.324 -1.650; H -1.797 0.947 -2.110; H -0.406 1.648 -2.376; O -1.827 -2.232 -3.154; H -1.424 -2.144 -4.048; H -1.098 -2.010 -2.544; O -2.379 0.512 -5.756; H -2.725 0.470 -4.837; H -1.741 -0.235 -5.797; O 4.011 -0.019 -3.664; H 3.870 0.954 -3.727; H 4.082 -0.185 -2.693; O 3.019 -2.567 0.360; H 2.210 -2.115 0.686; H 2.694 -3.245 -0.252; O 3.998 -0.277 -0.907; H 3.731 -1.143 -0.518; H 3.206 0.280 -0.782; O -0.860 2.763 -5.836; H -1.459 1.969 -5.839; H -1.441 3.518 -5.656; O 0.657 2.012 -3.678; H 0.129 2.335 -4.450; H 0.879 1.071 -3.887; O -0.571 -1.609 -5.580; H -0.297 -2.221 -6.279; H 0.259 -1.294 -5.142; O 1.381 -0.615 -3.997; H 2.365 -0.494 -3.925; H 1.083 -0.900 -3.111; O 3.331 2.698 -3.713; H 2.351 2.564 -3.732; H 3.538 3.171 -4.533; O -3.044 0.182 -3.048; H -2.716 -0.757 -3.043; H -3.941 0.158 -2.683; O -1.414 3.324 3.026; H -1.089 2.698 2.351; H -1.923 3.978 2.525"}], "run_times": ["a search by a learned potential (OrbMol-v2, with a cheap continuum), with single points by B3LYP-D4 in C-PCM water in PySCF, 4 runs (2 to 12 atoms): 18 to 101 s each on 8 vCPUs (AMD EPYC, Intel Xeon).", "relaxation of the likeliest forms by B3LYP-D4 in C-PCM water, in PySCF, 6 runs (2 to 10 atoms): 16 to 377 s each on 4 vCPUs (AMD EPYC).", "a search by a learned potential (OrbMol-v2, with a cheap continuum), with single points and forces by B3LYP-D4 in C-PCM water in PySCF, 2 runs (12 to 13 atoms): 111 to 129 s each on 8 vCPUs (AMD EPYC, Intel Xeon).", "a search by a learned potential (OrbMol-v2, with a cheap continuum and a closed-shell stand-in for the centre), with single points and forces by B3LYP-D4 in C-PCM water in PySCF, 2 runs (12 to 13 atoms): 98 to 167 s each on 8 vCPUs (AMD EPYC).", "vibrations by B3LYP-D4 in C-PCM water, in PySCF, 6 runs (2 to 10 atoms): 5 to 198 s each on 4 vCPUs (AMD EPYC, Intel Xeon).", "def2-TZVPD single points in PySCF, in four functionals in SMD water, and in ωB97M-V also in C-PCM and a vacuum, 13 runs (2 to 10 atoms): 9 to 235 s each on 4 vCPUs (AMD EPYC, Intel Xeon).", "a search for forms with more bound waters by a learned potential (OrbMol-v2, with a cheap continuum), with single points by B3LYP-D4 in C-PCM water in PySCF, 2 runs (12 to 13 atoms): 24 to 39 s each on 8 vCPUs (AMD EPYC).", "a search of outer waters by a learned potential (OrbMol-v2, with a cheap continuum), 5 runs (38 to 46 atoms): 374 to 795 s each on 32 vCPUs (AMD EPYC, Intel Xeon).", "relaxation with outer waters by B3LYP-D4 in C-PCM water, in PySCF, 7 runs (38 to 46 atoms): 313 to 1,163 s each on 16 vCPUs (AMD EPYC, Intel Xeon).", "a search of outer waters by a learned potential (OrbMol-v2, with a cheap continuum), with a closed-shell stand-in for the centre, 2 runs (45 to 46 atoms): 975 to 979 s each on 32 vCPUs (AMD EPYC).", "vibrations with outer waters by B3LYP-D4 in C-PCM water, in PySCF, 7 runs (38 to 46 atoms): 856 to 1,283 s each on 32 vCPUs (AMD EPYC).", "def2-TZVPD single points in PySCF, in three functionals in SMD water, 2 runs (45 to 46 atoms): 777 to 903 s each on 16 vCPUs (AMD EPYC).", "def2-TZVPD single points in PySCF, in three functionals in SMD water, 3 runs (38 atoms): 551 to 857 s each on 8 vCPUs (AMD EPYC, Intel Xeon)."]}